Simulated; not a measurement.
{"formula": "HgSn2I4", "space_group": "R-3m", "property": "spin–orbit splittings at the band edges", "method": {"name": "r²SCAN with spin–orbit coupling", "program": "dft", "known_error": "In our tests on 11 semiconductors with no atom heavier than tellurium, r²SCAN's split-off energies were typically 5% under the measured ones (in Carrier and Wei, arXiv:cond-mat/0403409), while its gaps are usually too narrow, and its spin splittings have had only one test against measurement (Sakano et al., arXiv:1205.3005)."}, "notes": ["The bands, and so the gap, were made self-consistent with spin–orbit coupling, with no atom moved.", "The crystal has an inversion, which with time reversal keeps every level twofold, so no band's spins are split.", "Coordinates of k are in the reciprocal axes of the conventional cell.", "The remaining notes are on the crystal's structure and ground state.", "The gap of a halide in r²SCAN+rVV10 is typically 25 to 35% too narrow, by our tests.", "With spin–orbit coupling a gap in r²SCAN+rVV10 is usually too narrow, so it needn't be nearer the real one than the gap without."], "structure": {"cell": {"a": 4.444, "c": 49.647}, "sites": [["Hg", "3a", 0, 0, 0], ["Sn", "6c", 0, 0, 0.4288], ["I", "6c", 0, 0, 0.1333], ["I", "6c", 0, 0, 0.2757]], "relaxed_in": "r²SCAN+rVV10", "starting_structure": "a calculated one from the Alexandria database"}, "values": {"r²SCAN_gap_without_the_coupling_eV": 1.81, "r²SCAN_gap_with_the_coupling_eV": 1.64, "valence_top_at": "zone-boundary point k = (0, 0, 1.5)", "conduction_bottom_at": "zone-boundary point k = (0, 0, 1.5)", "valence_spin_splitting_meV": 0, "valence_spin_splitting_coefficient_α_eV_Å": 0, "conduction_spin_splitting_meV": 0, "conduction_spin_splitting_coefficient_α_eV_Å": 0}, "ground_state": {"method": "r²SCAN+rVV10", "program": "dft", "energy_above_hull_meV_per_atom": 55, "magnetic_order": "none"}, "notes_on_the_results": {"notes": ["Without the coupling, neither edge is a threefold level that lies clear of the other bands, so no split-off energy is given."]}, "run_times": {"this_property": ["r²SCAN single point, 2 runs (7 atoms): 6 s (49 k-points) and 13 s (169 k-points) on 4 vCPUs (Intel Xeon).", "r²SCAN single point with band energies, 2 runs (7 atoms, 49 k-points): 12 s (bands at 3 k-points) and 15 s (bands at 29 k-points) on 4 vCPUs (Intel Xeon).", "r²SCAN+SOC single point with band energies (7 atoms, 49 k-points, with a search for the band edges over many further k-points): 13 s on 16 vCPUs (Intel Xeon).", "Together these used 6.5 vCPU-minutes."]}}